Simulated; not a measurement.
{"material": "amorphous Si₂N₂O", "defect": "Cd in place of Si", "method": "These results are calculated by density functional theory, in the hybrid HSE06 unless a key names another functional. The film is modelled by 6 periodic cells, with no surface, which were chosen from 32 for a low energy, a wide gap and few dangling bonds. First the learned potential PET-MAD-S 1.6 quenched 1 from the melt at about 60 K/ps, with springs to keep hot anions from pairing; learned NEP potentials quenched 5 from the melt at about 4 K/ps and a chosen density, with springs against gas molecules, and the learned PET-MAD-S 1.6 annealed those. r²SCAN then aged each by keeping whichever of over 100 local disturbances lowered it, and r²SCAN+rVV10 relaxed it to zero stress. Plain r²SCAN then relaxed its atoms once more. Each site is a random Si atom of a cell. The film only relaxes about the defect, and isn't melted or annealed with it, so an impurity that was there during growth may be bonded otherwise. Our plane-wave PAW DFT code relaxed each charge at fixed volume and spin, first in r²SCAN (500 eV) from distorted starts and from the neighbouring charges' structures, and then in HSE06 (450 eV) from the best of those, at the k-point (¼, ¼, ¼), with Γ too for the band edges. Spin–orbit coupling and zero-point motion are left out. Charged cells have Kumagai and Oba's correction, and vertical levels that of Gake et al., both in our own code, with the film's dielectric constants from perturbation theory in r²SCAN, at Γ in one to three of its cells.", "known_error": "In our tests, mostly on vacancies, H and main-group guests in oxides and nitrides, a site's thermodynamic level in HSE06 moved by 0.05 eV in VASP at the same structures (root mean square), by 0.2 in a cell four times as large, and by 0.2 with 60% more starts, which moved a mean of six sites by 0.1. Most hardly moved, and a few by 1 eV or more. Those starts moved HSE06's vertical levels by 0.4 eV, and formation energies in both HSE06 and r²SCAN by 0.2, apart from two sites in Si₃N₄. Where we compared them, HSE06's gaps of such cells lay from about 1.5 eV under measured ones (SiO₂ and AlN) to about 1 over (Nb₂O₅), so whether a level near an edge is in a real film's gap isn't settled.", "check_against_measurements": "We found no measured level of an identified defect in an amorphous nitride. In HSE06, eleven vertical levels in amorphous oxides were 0.9 eV from measured absorption, photoemission and detrapping energies (root mean square), which misses our bar of 0.6, though an absorption also has the attraction that these leave out. The error in a change was 1.2 eV, against 2.1 for predicting none. HSE06's thermodynamic levels in two silicate glasses failed against redox potentials in melts: under 80% of pairs were in order, and changes were worse than predicting none. A melt compensates each charge and these cells don't, and the errors follow the defect's charge, by about 1 eV for each unit.", "definitions": "A level is the Fermi level at which two relaxed charges are equal in energy, whatever barrier lies between them. A vertical level keeps the atoms of its first charge, and has no attraction between electron and hole. Each method's edges are its own highest filled and lowest empty levels of the same cell with nothing added. They can be tail states, and they and the film's own traps can lie on the miscoordinated atoms that a fast quench leaves. U is the level at which a charge gains an electron less that at which it loses one. It is given only at sites where every carrier is on or beside the defect, and the spin on the Cd changes in both steps with no bond between anions made or broken, so its mean needn't be the difference of the mean levels. A carrier counts as spread if under about half of it lies in a sphere of 15 atoms' volume. So small a cell can't hold a shallow, hydrogen-like state. A state with no unpaired electron is spin-restricted. Each method has its own state of each charge, which is the lowest that it found, except that one with a spread carrier has to be 0.7 eV lower to count, and one with a carrier trapped elsewhere 0.5 eV. Charges that weren't tried can be lower, as the film itself can trap further carriers. A bond is any contact within 0.45 Å of the covalent radii's sum that no third atom bridges at over 80°. Formation energies have the Fermi level at the method's own valence edge, and exchange atoms with hcp Cd and Si. They leave out what the glass itself gained, where undoing the defect shows a gain. If the Cd held all the change, its formal valence would be the charge plus 4. An atom's spin or share is that in its Voronoi cell.", "charges_tried": ["0", "−1", "−2"], "site": "1 of 6", "place_angstrom": [1.23, 8.39, 3.25], "bonds_of_the_Si_that_was_there_in_r2scan": "N at 1.69, N at 1.70, N at 1.73, N at 1.75 Å", "the_host_cells_atoms_by_number_of_bonds_in_r2scan": {"N": {"3": 44}, "O": {"2": 22}, "Si": {"4": 44}}, "structure_before_relaxing_made_from_the_r2scan_host": {"lattice_angstrom": [[11.022, -0.137, 0.061], [-0.137, 10.921, 0.035], [0.061, 0.035, 10.791]], "positions_angstrom": {"N1": [3.45, 0.89, 3.95], "N2": [7.99, 3.3, 9.17], "N3": [1.53, 9.65, 4.34], "N4": [6.12, 5.06, 7.89], "N5": [3.49, 0.44, 9.02], "N6": [10.26, 2.83, 3.14], "N7": [5.55, 7.4, 6.23], "N8": [6.37, 1.04, 4.39], "N9": [5.03, 4.61, 10.49], "N10": [3.64, 9.05, 10.58], "N11": [4.93, 0.68, 6.58], "N12": [4.88, 2.7, 8.5], "N13": [4.54, 2.79, 2.05], "N14": [6.62, 2.12, 0.44], "N15": [1.38, 8.79, 1.58], "N16": [0.16, 9.2, 6.72], "N17": [6.08, 4.74, 2.17], "N18": [4.64, 6.94, 9.14], "N19": [0.5, 1.02, 10.42], "N20": [4.67, 9.4, 4.94], "N21": [1.73, 7.89, 9.53], "N22": [10.86, 1.03, 7.78], "N23": [0.22, 6.28, 5.93], "N24": [6.95, 2.76, 6.6], "N25": [2.53, 2.38, 7.16], "N26": [7.3, 9.43, 4.46], "N27": [10.36, 9.59, 9.31], "N28": [8.84, 5.11, 7.34], "N29": [10.56, 7.89, 3.03], "N30": [3.05, 0.75, 0.91], "N31": [2.53, 7.8, 6.18], "N32": [8.3, 6.75, 2.13], "N33": [10.37, 7.36, 0.24], "N34": [9.1, 0.98, 10.05], "N35": [9.21, 7.87, 5.26], "N36": [0.75, 1.43, 5.12], "N37": [8.6, 5.72, 10.04], "N38": [2.05, 6.96, 3.7], "N39": [0.64, 3.85, 7.04], "N40": [9.26, 0.19, 4.24], "N41": [9.79, 4.44, 0.94], "N42": [3.1, 6.57, 0.95], "N43": [4.09, 9.12, 7.78], "N44": [10.11, 7.2, 8.21], "O45": [8.88, 10.09, 6.84], "O46": [9.87, 9.85, 1.2], "O47": [10.54, 3.34, 9.5], "O48": [2.37, 10.61, 6.56], "O49": [6.84, 0.93, 8.58], "O50": [6.06, 7.17, 3.55], "O51": [3.49, 4.93, 3.18], "O52": [5.25, 3.57, 4.64], "O53": [3.29, 4.76, 8.22], "O54": [2.64, 5.07, 5.75], "O55": [0.96, 5.16, 2.22], "O56": [7.74, 3.3, 3.99], "O57": [2.48, 2.73, 9.91], "O58": [1.22, 2.88, 1.32], "O59": [0.76, 0.7, 2.84], "O60": [7.61, 0.08, 2.02], "O61": [5.17, 0.2, 2.26], "O62": [9.73, 3.52, 5.61], "O63": [5.55, 10.76, 10.72], "O64": [5.86, 6.99, 0.84], "O65": [9.43, 5.41, 3.97], "O66": [7.38, 7.38, 8.23], "Si67": [5.92, 6.76, 7.84], "Si68": [9.25, 3.81, 4.11], "Si69": [10.39, 4.69, 6.56], "Si70": [5.65, 3.52, 0.91], "Si71": [5.9, 1.73, 7.52], "Si72": [6.59, 2.67, 4.93], "Si73": [6.59, 6.4, 2.18], "Si74": [6.31, 0.56, 1.16], "Si75": [4.82, 4.06, 3.15], "Si76": [1.79, 0.45, 4.12], "Si77": [10.37, 7.54, 6.53], "Si78": [-0.01, 8.1, 9.4], "Si79": [3.89, 10.71, 10.58], "Si80": [7.62, 0.06, 3.66], "Si81": [3.29, 2.1, 8.67], "Si82": [8.79, 9.6, 5.28], "Si83": [3.92, 1.23, 2.32], "Si84": [9.26, 6.14, 0.75], "Si85": [4.81, 4.37, 8.78], "Si86": [4.87, 0.24, 4.88], "Si87": [9.22, 4.12, 10.12], "Si88": [6.03, 8.3, 4.73], "Si89": [10.08, 10.69, 10.61], "Si90": [1.87, 6.44, 5.35], "Si91": [4.15, 8.36, 6.25], "Si92": [1.65, 9.28, 5.99], "Si93": [9.28, 7.0, 3.66], "Si94": [0.86, 2.12, 6.69], "Si95": [7.5, 4.04, 7.65], "Si96": [10.61, 1.26, 3.86], "Si97": [2.34, 4.12, 7.06], "Si98": [3.67, 10.72, 7.55], "Si99": [4.69, 6.29, 10.82], "Si100": [10.53, 1.73, 9.34], "Si101": [10.69, 8.48, 1.47], "Si102": [2.33, 8.04, 0.41], "Si103": [8.66, 6.42, 8.5], "Si104": [7.6, 1.76, 9.76], "Si105": [0.05, 3.86, 1.82], "Si106": [10.28, 10.24, 7.7], "Si107": [1.76, 1.75, 0.3], "Si108": [2.42, 5.86, 2.42], "Si109": [3.47, 8.23, 9.07], "Cd110": [1.23, 8.39, 3.25]}}, "gap_in_hse06_ev": 5.14, "gap_in_r2scan_ev": 4.16, "levels": [{"charges": "0/−1", "above_valence_edge_in_hse06_ev": 2.73, "below_conduction_edge_in_hse06_ev": 2.41, "above_valence_edge_in_r2scan_ev": 1.42, "notes_on_hse06": ["Here the spin changes on the atoms beside the Cd, and hardly on the Cd itself."]}, {"charges": "−1/−2", "above_valence_edge_in_hse06_ev": 1.45, "below_conduction_edge_in_hse06_ev": 3.68, "above_valence_edge_in_r2scan_ev": 1.39, "notes_on_hse06": ["Here the spin changes on the atoms beside the Cd, and hardly on the Cd itself."]}, {"charges": "0/−2", "above_valence_edge_in_hse06_ev": 2.09, "below_conduction_edge_in_hse06_ev": 3.05, "above_valence_edge_in_r2scan_ev": 1.41}], "vertical_levels": [{"from_charge": "0", "to_charge": "−1", "above_valence_edge_in_hse06_ev": 4.94, "below_conduction_edge_in_hse06_ev": 0.2}, {"from_charge": "−1", "to_charge": "−2", "above_valence_edge_in_hse06_ev": 2.44, "below_conduction_edge_in_hse06_ev": 2.7}, {"from_charge": "−2", "to_charge": "−1", "above_valence_edge_in_hse06_ev": 0.85, "below_conduction_edge_in_hse06_ev": 4.28}], "states_in_hse06": [{"charge": "0", "unpaired_electrons": 0, "carriers": "on or beside the defect", "lowest_of_the_charges_tried_at_fermi_levels": "below 2.09 eV", "formation_energy_in_r2scan_ev": 7.13, "bonds_of_the_added_Cd": "N at 2.13, N at 2.16, N at 2.41, N at 2.54 Å", "new_bonds_between_anions": ["N29–N38 at 1.51 Å"], "other_minima": [{"uncorrected_energy_over_this_in_hse06_ev": 1.0, "unpaired_electrons": 2, "carriers": "some trapped elsewhere in the film"}, {"uncorrected_energy_over_this_in_hse06_ev": 2.54, "unpaired_electrons": 0}], "unpaired_electrons_tried_in_either_method": [0, 2], "starts": {"HSE06": 3, "r²SCAN": 19}, "largest_force_ev_per_angstrom": 0.04, "relaxed_positions_of_atoms_that_moved_over_0.15_angstrom": {"N3": [1.38, 9.82, 4.36], "N10": [3.76, 9.05, 10.45], "N13": [4.46, 2.95, 2.07], "N15": [1.61, 8.94, 1.39], "N16": [0.26, 9.15, 6.85], "N19": [0.49, 0.87, 10.48], "N20": [4.62, 9.37, 4.76], "N21": [1.83, 7.87, 9.41], "N29": [11.1, 7.17, 2.99], "N31": [2.51, 7.79, 5.88], "N32": [8.49, 6.8, 2.13], "N33": [10.62, 7.27, 0.27], "N34": [9.07, 0.86, 10.18], "N35": [9.41, 7.99, 5.11], "N38": [1.44, 6.91, 3.46], "N43": [4.07, 9.07, 7.64], "O46": [10.03, 9.6, 1.36], "O47": [10.52, 3.21, 9.58], "O50": [6.18, 7.26, 3.48], "O51": [3.55, 5.28, 3.22], "O54": [2.49, 5.08, 5.66], "O55": [1.12, 4.98, 1.94], "O58": [1.15, 2.73, 1.28], "O59": [0.76, 0.85, 2.89], "O65": [9.24, 5.39, 4.13], "Si73": [6.74, 6.46, 2.14], "Si75": [4.81, 4.24, 3.15], "Si84": [9.42, 6.13, 0.75], "Si89": [10.1, 10.52, 10.77], "Si90": [1.67, 6.43, 5.21], "Si93": [9.53, 6.9, 3.66], "Si100": [10.51, 1.6, 9.45], "Si101": [11.07, 8.31, 1.6], "Si102": [2.41, 8.07, 0.27], "Si108": [2.37, 5.91, 2.28], "Cd110": [2.89, 8.96, 3.13]}}, {"charge": "−1", "unpaired_electrons": 1, "carriers": "on or beside the defect", "formation_energy_in_r2scan_ev": 8.55, "correction_included_in_hse06_ev": 0.12, "bonds_of_the_added_Cd": "N at 2.06, N at 2.07, N at 2.11, N at 2.31 Å", "atoms_with_most_spin": [{"atom": "N3", "spin": 0.73, "from_the_added_atom_angstrom": 2.1, "bonds": "Si at 1.69, Si at 1.69, Cd at 2.06 Å"}], "other_minima": [{"uncorrected_energy_over_this_in_hse06_ev": -0.43, "unpaired_electrons": 1, "carriers": "some trapped elsewhere in the film"}], "unpaired_electrons_tried_in_either_method": [1], "starts": {"HSE06": 3, "r²SCAN": 11}, "largest_force_ev_per_angstrom": 0.013, "relaxed_positions_of_atoms_that_moved_over_0.15_angstrom": {"N3": [1.74, 10.01, 4.66], "N5": [3.64, 0.48, 9.13], "N13": [4.68, 2.69, 2.03], "N15": [1.26, 9.02, 1.13], "N16": [0.07, 9.23, 6.59], "N21": [1.76, 7.82, 9.38], "N36": [0.74, 1.65, 5.17], "N38": [2.32, 6.74, 3.78], "O46": [9.73, 9.79, 1.14], "O48": [2.23, 10.59, 7.04], "O51": [3.38, 4.63, 2.99], "O54": [2.67, 5.08, 5.9], "Si76": [1.85, 0.74, 4.24], "Si92": [1.67, 9.33, 6.21], "Cd110": [1.7, 8.62, 3.15]}}, {"charge": "−2", "unpaired_electrons": 0, "lowest_of_the_charges_tried_at_fermi_levels": "above 2.09 eV", "formation_energy_in_r2scan_ev": 9.94, "correction_included_in_hse06_ev": 0.72, "bonds_of_the_added_Cd": "N at 2.04, N at 2.10, N at 2.12, N at 2.38 Å", "unpaired_electrons_tried_in_either_method": [0], "starts": {"HSE06": 2, "r²SCAN": 8}, "largest_force_ev_per_angstrom": 0.019, "relaxed_positions_of_atoms_that_moved_over_0.15_angstrom": {"N1": [3.55, 1.12, 3.98], "N3": [1.93, 10.05, 4.75], "N5": [3.69, 0.5, 9.14], "N13": [4.67, 2.73, 1.99], "N15": [1.28, 9.0, 1.16], "N16": [0.04, 9.2, 6.61], "N21": [1.76, 7.82, 9.4], "N36": [0.77, 1.65, 5.18], "N38": [2.27, 6.78, 3.78], "O48": [2.1, 10.53, 7.24], "O51": [3.42, 4.7, 3.01], "O59": [0.84, 0.74, 2.98], "Si76": [1.9, 0.69, 4.28], "Si92": [1.64, 9.37, 6.19], "Cd110": [1.75, 8.73, 3.21]}}]}